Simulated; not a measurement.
{"material": "ErAu on β-Ga₂O₃(100)", "family": "contacts to zinc oxide and gallium oxide", "design": {"semiconductor": "beta-Ga2O3", "face": "(100)", "contact": "ErAu"}, "name": "ErAu on β-Ga₂O₃(100)", "semiconductor": "beta-Ga2O3", "semiconductor_face": "(100)", "contact": "ErAu", "contact_structure": "relaxed from COD 1510124", "contact_space_group": "Pm-3m", "spin": "none, so any magnetic order is left out", "terminating_element": null, "segregated_element": null, "method": "Periodic cells of alternating semiconductor and contact, each with two interfaces and its own orientation of the contact, which takes the strain. The learned potential PET-MAD chose each cell's endings and arrangement. The DFT code then relaxed all but the semiconductor's middle in r²SCAN (with that build's own PAW datasets, at 540 eV). That build's own runs of the bulk crystals set its energies and levels against tables of the crystals' lattices, energies of formation and HSE06 band edges. The potential searched each cell twice, on slabs with 6 and with 12 Å of the contact, and the first structure was kept unless the second was over 0.02 J/m² lower by that potential. A barrier joins r²SCAN's Fermi level to the bulk's HSE06 band edges through the electrostatic potential in that middle. It and the interface energy are means of the cell's two interfaces. The interface energy is against the bulk semiconductor and the strained contact, whose strain energy is the learned potential's, at the chemical potentials given, which are in the middle of any range that is left free, and against the pure element for any added atoms. That with no reservoir has each cell at the potentials that favour it least, of those that the two crystals allow. A relaxation has settled once its forces are under 0.12 eV/Å and the next step promises under 0.03 eV, or once they are under 0.35 eV/Å and two steps have gained under 0.03 eV.", "check_against_measurements": {"summary": "This method failed its comparison with measurements on such contacts. Against published electron barriers of 28 contacts on ZnO and β-Ga₂O₃, it was 0.57 eV off (root mean square), and 0.28 eV too low on average. The difference between two contacts was 0.75 eV off, which is worse than the 0.25 eV of predicting none, as it makes barriers vary with the metal far more than measured ones do. Compounds and interface energies are unchecked. That comparison came before the search was made to favour stoichiometric faces, and a rerun of most of its cases was still worse than predicting none. The calculated gaps of ZnO and β-Ga₂O₃ are only 2.50 and 4.19 eV, against a measured 3.35 (as quoted in Allen's thesis, University of Canterbury, 2008) and 4.88 (as quoted by Mock et al., Physical Review B 96, 245205, 2017), so hole barriers are probably too low. So these values are this method's, and aren't known to be a real contact's.", "properties": {}}, "notes": ["the 4f electrons of Er are held in the core, as for a trivalent atom", "every interface is clean and at 0 K; the search lets the outer 3 to 4 Å of each crystal mix, which for a reactive metal can take up most or all of the contact, as that may be only 11 Å thick", "the search is short and can miss the lowest arrangement, and the barriers have no image lowering or band bending", "the k-mesh is shifted to leave out the zone's centre, so states at a band's very edge aren't sampled; a negative barrier means that the Fermi level lies in the band, and its size is rough", "the learned potential was given Y in place of Er", "in choosing the cells, any more or less O than a stoichiometric face has was priced at whichever end of the semiconductor's range of chemical potentials favours it least"], "caution": "Some of these results are doubtful; see the notes after them.", "electron_barrier_eV": 0.07, "hole_barrier_eV": 4.11, "hse06_band_gap_eV": 4.19, "interface_energy_J_per_m2": null, "interface_energy_with_no_reservoir_J_per_m2": null, "values_are": "means over the cells", "cells_without_a_result": 0, "barrier_standard_error_eV": 0.19, "barrier_standard_error_is": "from the 0.27 eV by which such a contact's cells usually scatter", "chemical_potentials_against_the_elements_eV": {"Ga": -2.61, "O": -1.74, "Er": -0.94, "Au": -0.94}, "cells": [{"contact_face": "(110)", "contact_strains_percent": [5.2, -5.2], "area_angstrom2": 52.9, "formula": "Au18Er19Ga53O87", "electron_barrier_eV": 0.11, "hole_barrier_eV": 4.08, "interface_energy_J_per_m2": null, "rough_electron_barriers_at_the_semiconductors_upper_and_lower_faces_from_the_field_in_its_middle_eV": [0.26, -0.04], "k_mesh": [6, 4, 1], "largest_force_eV_per_angstrom": 0.119, "relaxation_settled": true, "thickest_mixed_layer_angstrom": 4.2, "contact_atoms": 37, "contact_atoms_over_3.6_angstrom_from_the_semiconductors": 15, "structure_from_the_learned_potential": {"lattice_angstrom": [[0.0, 5.808, 0.0], [-9.115, 0.0, 0.0], [-3.094, -3.093, 44.778]], "species": ["Au", "Au", "Au", "Au", "Er", "Er", "Au", "Er", "Au", "O", "O", "Er", "O", "Er", "Er", "O", "O", "Ga", "O", "O", "Ga", "O", "O", "O", "O", "O", "O", "O", "Ga", "Ga", "Ga", "Ga", "Ga", "Ga", "O", "O", "O", "O", "O", "O", "Ga", "Ga", "Ga", "Ga", "Ga", "Ga", "O", "O", "O", "O", "O", "O", "O", "O", "O", "O", "O", "O", "Ga", "Ga", "Ga", "Ga", "Ga", "Ga", "O", "O", "O", "O", "O", "O", "Ga", "Ga", "Ga", "Ga", "Ga", "Ga", "O", "O", "O", "O", "O", "O", "O", "O", "O", "O", "O", "O", "Ga", "Ga", "Ga", "Ga", "Ga", "Ga", "O", "O", "O", "O", "O", "O", "Ga", "Ga", "Ga", "Ga", "Ga", "Ga", "O", "O", "O", "O", "O", "O", "O", "O", "O", "O", "O", "O", "Ga", "Ga", "Ga", "Ga", "Ga", "Ga", "O", "O", "O", "O", "O", "O", "Ga", "Ga", "Ga", "Ga", "O", "Ga", "O", "O", "Ga", "O", "O", "O", "Ga", "O", "O", "O", "Er", "O", "O", "Er", "Er", "O", "Er", "O", "Au", "Au", "Ga", "Au", "Er", "Ga", "Er", "Er", "Au", "Au", "Au", "Er", "Au", "Er", "Au", "Er", "Au", "Er", "Au", "Er", "Au", "Er", "Au"], "cartesian_positions_angstrom": [[-0.543, 4.69, -18.842], [-3.367, 0.108, -18.142], [-5.342, 3.343, -18.25], [-8.752, 2.175, -18.027], [-6.514, 0.229, -18.183], [-2.53, 3.039, -16.984], [-7.219, 3.888, -16.205], [-0.708, 0.012, -16.168], [-5.138, 1.662, -15.994], [-2.229, 4.44, -15.363], [-1.838, 1.709, -15.494], [-4.643, 4.418, -14.133], [-0.176, 0.286, -13.985], [-1.42, 4.53, -13.201], [-7.492, 1.564, -13.559], [-5.791, 0.191, -13.304], [-3.051, 0.271, -13.245], [-4.483, 1.461, -12.848], [-5.803, 2.911, -12.923], [-3.094, 2.909, -13.045], [-1.697, 1.63, -13.644], [-0.234, 2.739, -13.013], [-7.6, 1.557, -11.195], [-1.523, 4.291, -10.97], [-1.556, 1.628, -11.008], [-4.506, 1.6, -10.962], [-7.661, 4.195, -11.035], [-4.496, 4.242, -10.959], [-6.079, 3.09, -10.912], [-9.105, 2.846, -10.868], [-3.019, 2.968, -10.747], [-7.602, 0.002, -10.105], [-4.551, -0.012, -9.96], [-1.522, 0.085, -9.952], [-9.081, 0.078, -9.028], [-6.115, 0.048, -9.046], [-3.037, 0.062, -8.966], [-6.075, 2.887, -8.99], [-0.003, 2.88, -8.954], [-3.03, 2.901, -8.877], [-7.587, 2.921, -7.898], [-4.583, 2.916, -7.86], [-1.494, 2.923, -7.832], [-6.088, 5.75, -7.046], [-9.094, 5.753, -7.042], [-3.039, 5.736, -7.018], [-1.497, 4.547, -7.021], [-4.574, 4.543, -7.043], [-7.59, 4.528, -7.034], [-7.583, 1.348, -6.914], [-4.571, 1.337, -6.908], [-1.505, 1.336, -6.9], [-3.046, 0.15, -5.07], [0.012, 0.147, -5.078], [-6.083, 0.149, -5.072], [-3.038, 2.77, -4.931], [0.0, 2.77, -4.931], [-6.076, 2.77, -4.931], [-1.519, 1.561, -4.864], [-7.596, 1.561, -4.864], [-4.557, 1.561, -4.864], [-3.038, 4.38, -4.054], [0.0, 4.38, -4.054], [-6.076, 4.38, -4.054], [-1.519, 4.423, -3.02], [-7.596, 4.423, -3.02], [-4.557, 4.423, -3.02], [-1.519, 1.426, -2.931], [-7.596, 1.426, -2.931], [-4.557, 1.426, -2.931], [0.0, 1.469, -1.897], [-6.076, 1.469, -1.897], [-3.038, 1.469, -1.897], [-1.519, 4.288, -1.087], [-7.596, 4.288, -1.087], [-4.557, 4.288, -1.087], [0.0, 3.079, -1.02], [-6.076, 3.079, -1.02], [-3.038, 3.079, -1.02], [0.0, 5.69, -0.913], [-6.076, 5.69, -0.913], [-3.038, 5.69, -0.913], [-1.519, 4.504, 0.913], [-7.596, 4.504, 0.913], [-4.557, 4.504, 0.913], [-1.519, 1.308, 1.02], [-7.596, 1.308, 1.02], [-4.557, 1.308, 1.02], [0.0, 0.099, 1.087], [-6.076, 0.099, 1.087], [-3.038, 0.099, 1.087], [-1.519, 2.918, 1.897], [-7.596, 2.918, 1.897], [-4.557, 2.918, 1.897], [0.0, 2.961, 2.931], [-6.076, 2.961, 2.931], [-3.038, 2.961, 2.931], [-0.0, 5.772, 3.02], [-6.076, 5.772, 3.02], [-3.038, 5.772, 3.02], [-7.596, 0.006, 4.054], [-4.557, 0.006, 4.054], [-1.519, 0.006, 4.054], [-0.0, 2.826, 4.864], [-6.076, 2.826, 4.864], [-3.038, 2.826, 4.864], [-7.596, 1.616, 4.931], [-4.557, 1.616, 4.931], [-1.519, 1.616, 4.931], [-7.599, 4.235, 5.061], [-4.552, 4.235, 5.067], [-1.522, 4.236, 5.061], [-3.025, 3.053, 6.905], [-0.002, 3.045, 6.9], [-6.082, 3.054, 6.895], [-0.002, 5.678, 6.996], [-6.089, 5.659, 7.011], [-3.02, 5.666, 7.028], [-4.556, 4.469, 7.009], [-7.613, 4.459, 7.03], [-1.501, 4.456, 7.032], [-6.091, 1.468, 7.862], [-3.014, 1.479, 7.881], [-9.114, 1.47, 7.888], [-4.555, 1.473, 8.913], [-4.555, 4.329, 8.944], [-7.599, 1.498, 8.948], [-1.506, 1.502, 8.982], [-7.641, 4.321, 8.984], [-1.477, 4.341, 9.006], [-6.086, 4.295, 9.915], [-3.034, 4.432, 9.931], [-9.106, 4.379, 10.083], [-4.602, 1.442, 10.823], [-3.068, 2.837, 10.925], [-1.493, 1.336, 10.913], [-6.087, 2.769, 10.964], [-6.088, 0.075, 10.941], [-7.6, 1.531, 10.898], [-3.063, 0.133, 10.986], [-9.055, 0.175, 11.023], [-9.086, 2.837, 11.176], [-3.109, 2.979, 12.793], [-4.476, 1.494, 12.829], [-1.762, 1.538, 12.89], [-7.421, 1.495, 13.083], [-6.322, 5.457, 13.132], [-1.788, 4.171, 13.393], [-4.507, 4.103, 13.431], [-0.041, 2.823, 13.578], [-3.058, 5.848, 13.85], [-7.42, 3.986, 14.159], [-5.819, 2.512, 14.404], [-5.322, 0.397, 15.012], [-2.268, 4.111, 16.26], [-2.161, 1.206, 16.703], [-8.695, 1.255, 16.694], [-8.515, 3.898, 16.727], [-4.987, 5.709, 16.991], [-4.088, 2.734, 17.45], [-6.732, 2.787, 18.83], [-1.353, 5.0, 18.846], [-7.484, -0.088, 18.654], [-0.588, 2.155, 19.179], [-4.239, 4.38, 19.548], [-3.085, 1.964, 20.78], [-2.71, 4.838, 21.816], [-8.924, 3.459, 21.817], [-9.17, 0.528, 21.566], [-6.178, -0.099, 21.246], [-5.942, 2.824, 21.784], [-1.377, 0.032, 24.23], [-1.81, 2.883, 23.836], [-7.119, 1.356, 24.195], [-7.716, 4.244, 24.382], [-4.567, 3.982, 24.382], [-4.275, 0.997, 23.296]]}, "structure_relaxed_in_r2scan": {"lattice_angstrom": [[0.0, 5.808, 0.0], [-9.115, 0.0, 0.0], [-3.054, -3.06, 44.462]], "species": ["Au", "Au", "Au", "Au", "Er", "Er", "Au", "Er", "Au", "O", "O", "Er", "O", "Er", "Er", "O", "O", "Ga", "O", "O", "Ga", "O", "O", "O", "O", "O", "O", "O", "Ga", "Ga", "Ga", "Ga", "Ga", "Ga", "O", "O", "O", "O", "O", "O", "Ga", "Ga", "Ga", "Ga", "Ga", "Ga", "O", "O", "O", "O", "O", "O", "O", "O", "O", "O", "O", "O", "Ga", "Ga", "Ga", "Ga", "Ga", "Ga", "O", "O", "O", "O", "O", "O", "Ga", "Ga", "Ga", "Ga", "Ga", "Ga", "O", "O", "O", "O", "O", "O", "O", "O", "O", "O", "O", "O", "Ga", "Ga", "Ga", "Ga", "Ga", "Ga", "O", "O", "O", "O", "O", "O", "Ga", "Ga", "Ga", "Ga", "Ga", "Ga", "O", "O", "O", "O", "O", "O", "O", "O", "O", "O", "O", "O", "Ga", "Ga", "Ga", "Ga", "Ga", "Ga", "O", "O", "O", "O", "O", "O", "Ga", "Ga", "Ga", "Ga", "O", "Ga", "O", "O", "Ga", "O", "O", "O", "Ga", "O", "O", "O", "Er", "O", "O", "Er", "Er", "O", "Er", "O", "Au", "Au", "Ga", "Au", "Er", "Ga", "Er", "Er", "Au", "Au", "Au", "Er", "Au", "Er", "Au", "Er", "Au", "Er", "Au", "Er", "Au", "Er", "Au"], "cartesian_positions_angstrom": [[-0.386, 4.69, -18.669], [-3.348, 0.146, -18.026], [-5.349, 3.348, -18.101], [-8.663, 2.227, -17.81], [-6.515, 0.237, -18.058], [-2.513, 3.057, -16.889], [-7.141, 4.041, -15.989], [-0.713, 0.08, -16.114], [-5.191, 1.654, -15.856], [-2.216, 4.48, -15.332], [-1.818, 1.765, -15.374], [-4.762, 4.454, -14.087], [-0.21, 0.278, -13.88], [-1.458, 4.472, -13.267], [-7.467, 1.488, -13.599], [-5.838, 0.145, -13.07], [-3.07, 0.238, -13.162], [-4.504, 1.452, -12.857], [-5.843, 2.898, -12.876], [-3.112, 2.893, -12.945], [-1.685, 1.58, -13.523], [-0.197, 2.737, -12.933], [-7.598, 1.566, -11.14], [-1.527, 4.286, -10.973], [-1.555, 1.623, -10.979], [-4.508, 1.606, -10.939], [-7.653, 4.2, -10.972], [-4.515, 4.232, -10.895], [-6.092, 3.067, -10.923], [-9.099, 2.856, -10.917], [-3.029, 2.97, -10.796], [-7.599, 0.016, -10.092], [-4.557, 0.004, -9.974], [-1.526, 0.066, -9.975], [-9.094, 0.064, -9.004], [-6.107, 0.055, -9.01], [-3.037, 0.06, -8.951], [-6.082, 2.887, -8.96], [-0.008, 2.88, -8.946], [-3.027, 2.908, -8.88], [-7.598, 2.924, -7.912], [-4.578, 2.923, -7.885], [-1.499, 2.924, -7.859], [-6.09, 5.747, -7.055], [-9.104, 5.748, -7.053], [-3.041, 5.734, -7.028], [-1.506, 4.537, -6.985], [-4.573, 4.535, -7.002], [-7.598, 4.524, -7.002], [-7.596, 1.348, -6.89], [-4.57, 1.343, -6.886], [-1.512, 1.339, -6.875], [-3.042, 0.156, -5.048], [0.006, 0.156, -5.048], [-6.078, 0.156, -5.051], [-3.038, 2.77, -4.931], [0.0, 2.77, -4.931], [-6.076, 2.77, -4.931], [-1.519, 1.561, -4.864], [-7.596, 1.561, -4.864], [-4.557, 1.561, -4.864], [-3.038, 4.38, -4.054], [0.0, 4.38, -4.054], [-6.076, 4.38, -4.054], [-1.519, 4.423, -3.02], [-7.596, 4.423, -3.02], [-4.557, 4.423, -3.02], [-1.519, 1.426, -2.931], [-7.596, 1.426, -2.931], [-4.557, 1.426, -2.931], [0.0, 1.469, -1.897], [-6.076, 1.469, -1.897], [-3.038, 1.469, -1.897], [-1.519, 4.288, -1.087], [-7.596, 4.288, -1.087], [-4.557, 4.288, -1.087], [0.0, 3.079, -1.02], [-6.076, 3.079, -1.02], [-3.038, 3.079, -1.02], [0.0, 5.69, -0.913], [-6.076, 5.69, -0.913], [-3.038, 5.69, -0.913], [-1.519, 4.504, 0.913], [-7.596, 4.504, 0.913], [-4.557, 4.504, 0.913], [-1.519, 1.308, 1.02], [-7.596, 1.308, 1.02], [-4.557, 1.308, 1.02], [0.0, 0.099, 1.087], [-6.076, 0.099, 1.087], [-3.038, 0.099, 1.087], [-1.519, 2.918, 1.897], [-7.596, 2.918, 1.897], [-4.557, 2.918, 1.897], [0.0, 2.961, 2.931], [-6.076, 2.961, 2.931], [-3.038, 2.961, 2.931], [0.0, 5.772, 3.02], [-6.076, 5.772, 3.02], [-3.038, 5.772, 3.02], [-7.596, 0.006, 4.054], [-4.557, 0.006, 4.054], [-1.519, 0.006, 4.054], [0.0, 2.826, 4.864], [-6.076, 2.826, 4.864], [-3.038, 2.826, 4.864], [-7.596, 1.616, 4.931], [-4.557, 1.616, 4.931], [-1.519, 1.616, 4.931], [-7.599, 4.228, 5.038], [-4.555, 4.229, 5.039], [-1.519, 4.228, 5.039], [-3.027, 3.039, 6.879], [-0.006, 3.032, 6.879], [-6.085, 3.038, 6.876], [-0.002, 5.673, 6.978], [-6.092, 5.657, 6.98], [-3.024, 5.66, 6.995], [-4.559, 4.46, 7.015], [-7.612, 4.446, 7.041], [-1.504, 4.446, 7.044], [-6.1, 1.454, 7.882], [-3.024, 1.463, 7.889], [-9.112, 1.456, 7.912], [-4.563, 1.46, 8.9], [-4.557, 4.312, 8.925], [-7.599, 1.482, 8.955], [-1.516, 1.49, 8.963], [-7.636, 4.304, 8.975], [-1.482, 4.322, 8.988], [-6.082, 4.269, 9.924], [-3.037, 4.396, 9.934], [-9.112, 4.346, 10.083], [-4.592, 1.411, 10.838], [-3.086, 2.814, 10.926], [-1.492, 1.311, 10.929], [-6.072, 2.732, 10.935], [-6.069, 0.041, 10.936], [-7.606, 1.508, 10.968], [-3.064, 0.128, 10.922], [-9.066, 0.155, 10.972], [-9.112, 2.804, 11.151], [-3.098, 2.945, 12.81], [-4.459, 1.442, 12.841], [-1.762, 1.492, 12.884], [-7.457, 1.456, 12.995], [-6.271, 5.455, 13.146], [-1.771, 4.171, 13.296], [-4.488, 4.07, 13.451], [-0.071, 2.817, 13.631], [-3.014, 5.795, 13.935], [-7.415, 3.956, 13.994], [-5.852, 2.497, 14.36], [-5.397, 0.393, 15.019], [-2.328, 4.108, 16.442], [-2.258, 1.238, 16.596], [-8.752, 1.342, 16.636], [-8.523, 4.033, 16.68], [-5.084, 5.723, 16.998], [-4.269, 2.712, 17.354], [-6.832, 2.859, 18.784], [-1.327, 5.203, 18.86], [-7.549, -0.0, 18.743], [-0.691, 2.334, 19.112], [-4.166, 4.284, 19.442], [-2.957, 2.088, 20.963], [-2.582, 4.989, 21.643], [-8.864, 3.552, 21.654], [-8.987, 0.609, 21.536], [-6.035, -0.115, 21.148], [-5.936, 2.84, 21.755], [-1.342, 0.06, 24.106], [-1.74, 2.941, 23.655], [-7.12, 1.407, 24.051], [-7.728, 4.27, 24.199], [-4.478, 3.936, 24.307], [-4.324, 0.938, 23.257]]}}, {"contact_face": "(110)", "contact_strains_percent": [4.5, -4.4], "area_angstrom2": 70.6, "formula": "Au24Er27Ga72O113", "electron_barrier_eV": 0.04, "hole_barrier_eV": 4.15, "interface_energy_J_per_m2": null, "rough_electron_barriers_at_the_semiconductors_upper_and_lower_faces_from_the_field_in_its_middle_eV": [0.13, -0.05], "k_mesh": [4, 2, 1], "largest_force_eV_per_angstrom": 0.068, "relaxation_settled": true, "thickest_mixed_layer_angstrom": 4.2, "contact_atoms": 51, "contact_atoms_over_3.6_angstrom_from_the_semiconductors": 21, "structure_from_the_learned_potential": {"lattice_angstrom": [[-6.077, 0.0, 0.0], [-3.038, -11.616, 0.0], [-3.146, -3.102, 45.217]], "species": ["Au", "Au", "Au", "Au", "Er", "Er", "Er", "Er", "Ga", "Au", "Au", "Au", "Au", "Ga", "Er", "Er", "O", "O", "Er", "Er", "O", "Ga", "Er", "O", "O", "O", "O", "Ga", "O", "Er", "O", "O", "O", "O", "O", "O", "Ga", "Ga", "O", "Ga", "Ga", "O", "Ga", "Ga", "Ga", "Ga", "O", "O", "O", "O", "O", "O", "O", "O", "Ga", "Ga", "Ga", "Ga", "Ga", "Ga", "Ga", "Ga", "O", "O", "O", "O", "O", "O", "O", "O", "O", "O", "O", "O", "O", "O", "O", "O", "Ga", "Ga", "Ga", "Ga", "Ga", "Ga", "Ga", "Ga", "O", "O", "O", "O", "O", "O", "O", "O", "Ga", "Ga", "Ga", "Ga", "Ga", "Ga", "Ga", "Ga", "O", "O", "O", "O", "O", "O", "O", "O", "O", "O", "O", "O", "O", "O", "O", "O", "Ga", "Ga", "Ga", "Ga", "Ga", "Ga", "Ga", "Ga", "O", "O", "O", "O", "O", "O", "O", "O", "Ga", "Ga", "Ga", "Ga", "Ga", "Ga", "Ga", "Ga", "O", "O", "O", "O", "O", "O", "O", "O", "O", "O", "O", "O", "O", "Ga", "O", "Ga", "O", "O", "Ga", "Ga", "Ga", "Ga", "Ga", "Ga", "O", "O", "O", "O", "O", "O", "O", "O", "Ga", "Ga", "Ga", "Ga", "O", "Ga", "O", "O", "Ga", "Ga", "O", "Ga", "O", "O", "O", "O", "Er", "O", "O", "O", "O", "Ga", "O", "Er", "O", "Er", "Ga", "O", "Er", "O", "O", "Er", "Ga", "Er", "Au", "Au", "Au", "Ga", "Au", "Er", "Er", "Er", "Au", "Au", "Au", "Au", "Er", "Au", "Er", "Au", "Er", "Au", "Er", "Au", "Er", "Au", "Er", "Au", "Er", "Au", "Er", "Au"], "cartesian_positions_angstrom": [[-5.848, -1.536, -19.409], [-2.735, -5.024, -18.388], [-7.174, -7.344, -18.938], [-4.759, -10.702, -18.774], [-4.14, -7.794, -18.948], [-5.893, -4.442, -18.544], [-2.681, -1.99, -18.669], [-7.738, -10.453, -18.258], [-5.556, -1.563, -16.905], [-3.968, -3.502, -16.351], [-4.694, -6.246, -16.554], [-6.084, -8.7, -16.475], [-3.032, -8.662, -16.247], [-1.38, -3.039, -15.952], [-1.606, -5.95, -15.646], [-4.532, -11.26, -15.764], [-3.06, -0.039, -14.108], [-3.024, -11.59, -14.01], [-4.558, -1.828, -13.949], [-7.581, -9.959, -13.864], [-2.773, -5.805, -13.651], [-1.477, -3.968, -13.462], [-4.587, -7.086, -13.556], [-6.395, -5.772, -13.592], [-6.239, -8.464, -12.901], [-2.896, -8.466, -12.903], [-2.842, -2.684, -12.844], [-7.62, -7.004, -12.779], [-6.247, -2.666, -12.826], [-1.528, -0.769, -12.699], [-7.596, -10.069, -11.164], [-4.568, -10.209, -11.12], [-4.565, -7.384, -11.101], [-4.54, -1.533, -11.089], [-4.555, -4.223, -11.026], [-1.514, -4.242, -11.132], [-3.084, -8.804, -10.953], [-6.05, -8.793, -10.945], [-7.601, -7.292, -10.943], [-3.078, -2.96, -10.88], [-6.024, -2.951, -10.87], [-1.51, -1.551, -10.701], [-7.59, -11.612, -10.074], [-4.558, -5.805, -10.057], [-1.519, -5.698, -9.947], [-4.554, -11.553, -9.755], [-3.057, -8.747, -9.028], [-6.069, -8.744, -9.023], [-3.063, -5.763, -9.003], [-6.053, -5.763, -9.002], [-9.028, -11.506, -8.951], [-6.155, -11.504, -8.949], [-3.049, -2.943, -8.946], [-6.057, -2.94, -8.941], [-7.602, -8.718, -7.942], [-4.562, -8.697, -7.907], [-1.516, -2.892, -7.898], [-4.551, -2.906, -7.861], [-3.042, -5.883, -7.039], [-6.076, -5.883, -7.039], [-6.052, -0.067, -7.01], [-3.059, -0.066, -7.01], [-1.516, -1.25, -7.091], [-7.598, -7.102, -7.079], [-4.559, -7.101, -7.034], [-4.554, -1.298, -6.981], [-4.556, -10.27, -6.926], [-1.518, -4.473, -6.919], [-7.596, -10.256, -6.894], [-4.556, -4.484, -6.888], [-3.044, -11.466, -5.069], [-6.07, -11.466, -5.069], [-6.084, -5.665, -5.078], [-3.031, -5.665, -5.078], [-3.038, -8.846, -4.931], [-6.076, -8.846, -4.931], [-6.076, -3.038, -4.931], [-3.038, -3.038, -4.931], [-7.596, -10.055, -4.864], [-4.557, -10.055, -4.864], [-4.557, -4.247, -4.864], [-1.519, -4.247, -4.864], [-6.076, -1.428, -4.054], [-3.038, -1.428, -4.054], [-6.076, -7.236, -4.054], [-3.038, -7.236, -4.054], [-4.557, -1.385, -3.02], [-1.519, -1.385, -3.02], [-4.557, -7.193, -3.02], [-7.596, -7.193, -3.02], [-7.596, -10.19, -2.931], [-4.557, -10.19, -2.931], [-4.557, -4.382, -2.931], [-1.519, -4.382, -2.931], [-6.076, -10.147, -1.897], [-3.038, -10.147, -1.897], [-3.038, -4.339, -1.897], [-6.076, -4.339, -1.897], [-4.557, -1.52, -1.087], [-1.519, -1.52, -1.087], [-4.557, -7.328, -1.087], [-7.596, -7.328, -1.087], [-3.038, -2.729, -1.02], [-6.076, -2.729, -1.02], [-3.038, -8.537, -1.02], [-6.076, -8.537, -1.02], [-3.038, -0.118, -0.913], [-6.076, -0.118, -0.913], [-3.038, -5.926, -0.913], [-6.076, -5.926, -0.913], [-4.557, -1.303, 0.913], [-1.519, -1.303, 0.913], [-4.557, -7.111, 0.913], [-7.596, -7.111, 0.913], [-7.596, -10.308, 1.02], [-4.557, -10.308, 1.02], [-4.557, -4.5, 1.02], [-1.519, -4.5, 1.02], [-6.076, -11.517, 1.087], [-3.038, -11.517, 1.087], [-3.038, -5.709, 1.087], [-6.076, -5.709, 1.087], [-4.557, -2.89, 1.897], [-1.519, -2.89, 1.897], [-4.557, -8.698, 1.897], [-7.596, -8.698, 1.897], [-3.038, -2.847, 2.931], [-6.076, -2.847, 2.931], [-3.038, -8.655, 2.931], [-6.076, -8.655, 2.931], [-3.038, -0.036, 3.02], [-6.076, -0.036, 3.02], [-3.038, -5.844, 3.02], [-6.076, -5.844, 3.02], [-4.557, -11.61, 4.054], [-7.596, -11.61, 4.054], [-1.519, -5.802, 4.054], [-4.557, -5.802, 4.054], [-3.038, -2.982, 4.864], [-6.076, -2.982, 4.864], [-3.038, -8.79, 4.864], [-6.076, -8.79, 4.864], [-1.519, -4.192, 4.931], [-4.557, -4.192, 4.931], [-7.596, -10.0, 4.931], [-4.557, -10.0, 4.931], [-1.514, -1.57, 5.048], [-4.562, -1.573, 5.04], [-7.594, -7.376, 5.089], [-4.558, -7.377, 5.088], [-3.036, -2.759, 6.862], [-6.073, -2.755, 6.887], [-3.041, -8.574, 6.925], [-6.082, -8.575, 6.937], [-3.045, -0.093, 6.953], [-4.545, -1.328, 6.959], [-6.08, -0.127, 7.026], [-1.541, -1.329, 6.973], [-3.035, -5.956, 7.056], [-6.074, -5.978, 7.091], [-4.548, -7.17, 7.074], [-7.602, -7.173, 7.082], [-6.061, -4.331, 7.882], [-3.032, -4.321, 7.889], [-3.053, -10.138, 7.911], [-6.095, -10.15, 7.92], [-4.499, -1.473, 8.865], [-1.566, -1.443, 8.89], [-1.508, -4.286, 8.937], [-4.547, -4.277, 8.964], [-4.571, -10.143, 8.996], [-7.617, -10.133, 9.009], [-4.527, -7.316, 9.056], [-7.618, -7.34, 9.08], [-6.057, -1.454, 9.725], [-3.05, -1.48, 9.954], [-6.063, -7.14, 10.021], [-3.047, -7.339, 10.131], [-6.068, -5.549, 10.942], [-1.486, -4.286, 10.878], [-6.114, -11.53, 10.954], [-6.064, -0.024, 10.938], [-4.578, -4.228, 10.917], [-4.576, -10.306, 10.921], [-2.996, -3.009, 10.956], [-7.642, -10.272, 10.94], [-6.087, -2.824, 10.982], [-2.986, -5.726, 11.107], [-6.042, -8.741, 11.125], [-3.121, -8.929, 11.191], [-0.64, -1.418, 12.729], [-4.556, -4.209, 12.852], [-7.486, -10.014, 12.89], [-1.423, -4.105, 12.888], [-4.487, -10.841, 12.914], [-6.274, -8.45, 12.972], [-4.674, -7.333, 13.418], [-3.006, -5.681, 13.358], [-7.595, -7.39, 13.79], [-3.349, -9.122, 13.738], [-6.005, -4.48, 13.907], [-5.184, -0.981, 14.148], [-6.335, -11.324, 14.264], [-1.879, -1.478, 14.658], [-5.623, -9.268, 14.745], [-6.011, -7.298, 15.544], [-2.766, -2.68, 15.982], [-6.202, -1.08, 16.015], [-3.775, -5.031, 16.176], [-6.523, -4.225, 16.319], [-3.165, -7.737, 16.689], [-7.908, -10.165, 17.006], [-3.188, -0.494, 17.51], [-4.624, -9.705, 18.333], [-2.038, -5.56, 18.469], [-4.548, -3.029, 18.502], [-1.414, -2.68, 18.462], [-7.056, -8.276, 18.475], [-5.14, -6.035, 18.531], [-5.812, -0.252, 18.99], [-7.654, -9.894, 21.016], [-4.535, -9.969, 21.413], [-4.193, -7.081, 21.035], [-7.232, -6.933, 20.938], [-6.298, -4.11, 21.379], [-3.248, -4.092, 20.984], [-2.214, -1.089, 20.665], [-5.149, -1.435, 21.42], [-5.34, -8.684, 24.02], [-2.327, -9.125, 24.035], [-1.908, -6.159, 23.585], [-4.914, -5.65, 23.672], [-3.744, -2.78, 23.709], [-0.722, -3.302, 24.275], [-0.505, -0.331, 23.786], [-3.47, 0.2, 23.326]]}, "structure_relaxed_in_r2scan": {"lattice_angstrom": [[-6.077, 0.0, 0.0], [-3.038, -11.616, 0.0], [-3.222, -3.075, 44.955]], "species": ["Au", "Au", "Au", "Au", "Er", "Er", "Er", "Er", "Ga", "Au", "Au", "Au", "Au", "Ga", "Er", "Er", "O", "O", "Er", "Er", "O", "Ga", "Er", "O", "O", "O", "O", "Ga", "O", "Er", "O", "O", "O", "O", "O", "O", "Ga", "Ga", "O", "Ga", "Ga", "O", "Ga", "Ga", "Ga", "Ga", "O", "O", "O", "O", "O", "O", "O", "O", "Ga", "Ga", "Ga", "Ga", "Ga", "Ga", "Ga", "Ga", "O", "O", "O", "O", "O", "O", "O", "O", "O", "O", "O", "O", "O", "O", "O", "O", "Ga", "Ga", "Ga", "Ga", "Ga", "Ga", "Ga", "Ga", "O", "O", "O", "O", "O", "O", "O", "O", "Ga", "Ga", "Ga", "Ga", "Ga", "Ga", "Ga", "Ga", "O", "O", "O", "O", "O", "O", "O", "O", "O", "O", "O", "O", "O", "O", "O", "O", "Ga", "Ga", "Ga", "Ga", "Ga", "Ga", "Ga", "Ga", "O", "O", "O", "O", "O", "O", "O", "O", "Ga", "Ga", "Ga", "Ga", "Ga", "Ga", "Ga", "Ga", "O", "O", "O", "O", "O", "O", "O", "O", "O", "O", "O", "O", "O", "Ga", "O", "Ga", "O", "O", "Ga", "Ga", "Ga", "Ga", "Ga", "Ga", "O", "O", "O", "O", "O", "O", "O", "O", "Ga", "Ga", "Ga", "Ga", "O", "Ga", "O", "O", "Ga", "Ga", "O", "Ga", "O", "O", "O", "O", "Er", "O", "O", "O", "O", "Ga", "O", "Er", "O", "Er", "Ga", "O", "Er", "O", "O", "Er", "Ga", "Er", "Au", "Au", "Au", "Ga", "Au", "Er", "Er", "Er", "Au", "Au", "Au", "Au", "Er", "Au", "Er", "Au", "Er", "Au", "Er", "Au", "Er", "Au", "Er", "Au", "Er", "Au", "Er", "Au"], "cartesian_positions_angstrom": [[-5.747, -1.548, -19.345], [-2.729, -4.997, -18.328], [-7.122, -7.316, -18.814], [-4.763, -10.656, -18.732], [-4.081, -7.762, -18.888], [-5.881, -4.415, -18.517], [-2.624, -1.968, -18.642], [-7.722, -10.442, -18.186], [-5.572, -1.501, -16.853], [-3.994, -3.464, -16.348], [-4.78, -6.211, -16.57], [-6.089, -8.716, -16.347], [-3.059, -8.675, -16.228], [-1.434, -2.964, -16.018], [-1.665, -5.968, -15.7], [-4.53, -11.256, -15.765], [-3.063, -0.033, -14.073], [-2.997, -11.602, -13.952], [-4.54, -1.804, -14.023], [-7.59, -9.959, -13.942], [-2.823, -5.912, -13.724], [-1.406, -3.893, -13.638], [-4.625, -7.15, -13.68], [-6.405, -5.796, -13.582], [-6.266, -8.492, -12.874], [-2.919, -8.508, -12.881], [-2.838, -2.708, -12.843], [-7.652, -7.02, -12.818], [-6.202, -2.678, -12.816], [-1.522, -0.813, -12.75], [-7.605, -10.06, -11.077], [-4.578, -10.183, -11.085], [-4.58, -7.4, -11.066], [-4.533, -1.552, -11.014], [-4.547, -4.221, -10.953], [-1.504, -4.191, -10.982], [-3.094, -8.802, -10.976], [-6.064, -8.786, -10.963], [-7.626, -7.267, -10.949], [-3.063, -2.966, -10.904], [-6.019, -2.953, -10.877], [-1.501, -1.527, -10.712], [-7.591, -11.614, -10.043], [-4.562, -5.827, -10.053], [-1.523, -5.703, -9.935], [-4.555, -11.543, -9.784], [-3.064, -8.741, -9.0], [-6.079, -8.734, -8.995], [-3.069, -5.782, -8.968], [-6.054, -5.782, -8.969], [-9.048, -11.519, -8.918], [-6.136, -11.518, -8.915], [-3.041, -2.92, -8.911], [-6.053, -2.917, -8.903], [-7.61, -8.714, -7.944], [-4.569, -8.692, -7.913], [-1.512, -2.885, -7.895], [-4.544, -2.9, -7.862], [-3.046, -5.89, -7.041], [-6.078, -5.89, -7.041], [-6.055, -0.075, -7.008], [-3.053, -0.074, -7.006], [-1.515, -1.269, -7.003], [-7.602, -7.112, -7.024], [-4.563, -7.111, -6.982], [-4.552, -1.303, -6.93], [-4.56, -10.265, -6.887], [-1.518, -4.474, -6.884], [-7.599, -10.257, -6.864], [-4.556, -4.482, -6.858], [-3.042, -11.457, -5.035], [-6.072, -11.456, -5.034], [-6.084, -5.657, -5.046], [-3.033, -5.657, -5.045], [-3.038, -8.846, -4.931], [-6.076, -8.846, -4.931], [-6.076, -3.038, -4.931], [-3.038, -3.038, -4.931], [-7.596, -10.055, -4.864], [-4.557, -10.055, -4.864], [-4.557, -4.247, -4.864], [-1.519, -4.247, -4.864], [-6.076, -1.428, -4.054], [-3.038, -1.428, -4.054], [-6.076, -7.236, -4.054], [-3.038, -7.236, -4.054], [-4.557, -1.385, -3.02], [-1.519, -1.385, -3.02], [-4.557, -7.193, -3.02], [-7.596, -7.193, -3.02], [-7.596, -10.19, -2.931], [-4.557, -10.19, -2.931], [-4.557, -4.382, -2.931], [-1.519, -4.382, -2.931], [-6.076, -10.147, -1.897], [-3.038, -10.147, -1.897], [-3.038, -4.339, -1.897], [-6.076, -4.339, -1.897], [-4.557, -1.52, -1.087], [-1.519, -1.52, -1.087], [-4.557, -7.328, -1.087], [-7.596, -7.328, -1.087], [-3.038, -2.729, -1.02], [-6.076, -2.729, -1.02], [-3.038, -8.537, -1.02], [-6.076, -8.537, -1.02], [-3.038, -0.118, -0.913], [-6.076, -0.118, -0.913], [-3.038, -5.926, -0.913], [-6.076, -5.926, -0.913], [-4.557, -1.303, 0.913], [-1.519, -1.303, 0.913], [-4.557, -7.111, 0.913], [-7.596, -7.111, 0.913], [-7.596, -10.308, 1.02], [-4.557, -10.308, 1.02], [-4.557, -4.5, 1.02], [-1.519, -4.5, 1.02], [-6.076, -11.517, 1.087], [-3.038, -11.517, 1.087], [-3.038, -5.709, 1.087], [-6.076, -5.709, 1.087], [-4.557, -2.89, 1.897], [-1.519, -2.89, 1.897], [-4.557, -8.698, 1.897], [-7.596, -8.698, 1.897], [-3.038, -2.847, 2.931], [-6.076, -2.847, 2.931], [-3.038, -8.655, 2.931], [-6.076, -8.655, 2.931], [-3.038, -0.036, 3.02], [-6.076, -0.036, 3.02], [-3.038, -5.844, 3.02], [-6.076, -5.844, 3.02], [-4.557, -11.61, 4.054], [-7.596, -11.61, 4.054], [-1.519, -5.802, 4.054], [-4.557, -5.802, 4.054], [-3.038, -2.982, 4.864], [-6.076, -2.982, 4.864], [-3.038, -8.79, 4.864], [-6.076, -8.79, 4.864], [-1.519, -4.192, 4.931], [-4.557, -4.192, 4.931], [-7.596, -10.0, 4.931], [-4.557, -10.0, 4.931], [-1.515, -1.577, 5.021], [-4.56, -1.579, 5.017], [-7.594, -7.385, 5.058], [-4.558, -7.385, 5.057], [-3.035, -2.76, 6.84], [-6.073, -2.76, 6.858], [-3.039, -8.578, 6.9], [-6.078, -8.582, 6.911], [-3.04, -0.093, 6.928], [-4.544, -1.326, 6.966], [-6.076, -0.116, 6.973], [-1.532, -1.326, 6.979], [-3.033, -5.953, 7.021], [-6.072, -5.974, 7.043], [-4.547, -7.172, 7.086], [-7.599, -7.175, 7.096], [-6.067, -4.34, 7.892], [-3.035, -4.326, 7.899], [-3.047, -10.145, 7.924], [-6.088, -10.158, 7.935], [-4.507, -1.468, 8.853], [-1.549, -1.443, 8.875], [-1.511, -4.29, 8.921], [-4.552, -4.284, 8.94], [-4.563, -10.149, 8.984], [-7.612, -10.138, 8.991], [-4.527, -7.314, 9.037], [-7.61, -7.334, 9.056], [-6.053, -1.464, 9.757], [-3.042, -1.474, 9.944], [-6.059, -7.168, 10.034], [-3.042, -7.339, 10.133], [-6.068, -5.55, 10.879], [-1.494, -4.291, 10.91], [-6.104, -11.514, 10.906], [-6.05, -0.022, 10.933], [-4.575, -4.247, 10.935], [-4.555, -10.307, 10.962], [-3.013, -3.025, 10.897], [-7.632, -10.263, 10.974], [-6.1, -2.831, 10.988], [-2.989, -5.73, 11.085], [-6.046, -8.754, 11.123], [-3.097, -8.94, 11.139], [-0.597, -1.374, 12.789], [-4.56, -4.248, 12.831], [-7.484, -10.033, 12.899], [-1.44, -4.156, 12.858], [-4.472, -10.822, 12.901], [-6.252, -8.471, 13.006], [-4.632, -7.368, 13.36], [-3.008, -5.71, 13.397], [-7.588, -7.404, 13.78], [-3.33, -9.108, 13.838], [-6.016, -4.58, 13.878], [-5.153, -0.968, 14.151], [-6.316, -11.329, 14.321], [-1.831, -1.455, 14.66], [-5.609, -9.261, 14.734], [-5.974, -7.291, 15.582], [-2.796, -2.626, 16.039], [-6.166, -1.083, 16.038], [-3.796, -5.01, 16.152], [-6.544, -4.286, 16.301], [-3.2, -7.768, 16.658], [-7.9, -10.134, 16.997], [-3.233, -0.487, 17.496], [-4.634, -9.774, 18.249], [-2.124, -5.548, 18.424], [-4.557, -2.998, 18.502], [-1.388, -2.705, 18.499], [-6.971, -8.205, 18.392], [-5.178, -5.872, 18.643], [-5.857, -0.236, 18.999], [-7.631, -9.865, 20.901], [-4.484, -9.999, 21.327], [-4.174, -7.15, 20.979], [-7.241, -6.87, 20.826], [-6.295, -4.118, 21.257], [-3.262, -4.142, 20.88], [-2.244, -1.11, 20.64], [-5.202, -1.423, 21.419], [-5.378, -8.645, 23.896], [-2.378, -9.111, 23.847], [-1.92, -6.158, 23.439], [-4.933, -5.652, 23.484], [-3.776, -2.765, 23.585], [-0.759, -3.287, 24.096], [-0.52, -0.295, 23.718], [-3.463, 0.247, 23.176]]}}], "notes_on_the_results": {"why_null": "Values of interface_energy_J_per_m2 and interface_energy_with_no_reservoir_J_per_m2 that aren't known to be sound are left out.", "notes": ["in cells 1 and 2 one or more of the contact's atoms have at least four O neighbours, as in their oxide, which the mixed layer's thickness can miss; the barrier is that of this reacted interface", "in cell 1 the two interfaces together hold much more O than the semiconductor's formula gives, as the search could add and remove atoms; a real contact with less O to draw on could have another barrier", "at electron barriers under 0.31 eV the Fermi level is inside r²SCAN's own conduction band, whose electrons may hold the barrier up", "in all of its cells the two crystals have mixed, so the interface isn't abrupt: the barrier there is that of the mixed layer found, and not of the contact's own crystal and face, and the interface energy includes the heat of that reaction, as far as this thin cell and short search let it go", "the search could add or remove atoms at the chemical potentials given, as if from a reservoir", "the valence edge is the highest level on the k-mesh, without spin–orbit coupling, so the gap and the hole barrier may be a little over this method's converged values"]}, "run_times": ["structure search with the learned potential PET-MAD, 2 runs (175 to 216 atoms): 754 to 916 s each on 16 vCPUs (AMD EPYC).", "structure search with the learned potential PET-MAD, 2 runs (177 to 236 atoms): 1,224 to 1,551 s each on 16 vCPUs (AMD EPYC).", "r²SCAN relaxation of a contact's cell (177 atoms): 235 s on 16 vCPUs (AMD EPYC).", "r²SCAN single point of a contact's cell, 2 runs (177 to 236 atoms): 232 to 236 s each on 32 vCPUs (AMD EPYC, Intel Xeon).", "r²SCAN single point of the bulk semiconductor in the DFT code (10 atoms): 6 s on 16 vCPUs (AMD EPYC).", "r²SCAN single points of the bulk references in the DFT code, 6 runs (1 to 10 atoms): 3 to 8 s each on 8 vCPUs (AMD EPYC, Intel Xeon).", "r²SCAN relaxation of a contact's cell (236 atoms): 269 s on 32 vCPUs (Intel Xeon)."]}